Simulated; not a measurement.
{"formula": "GaP", "space_group": "F-43m", "property": "the optical frequencies, with the atoms that move in each", "method": {"name": "lattice dynamics at Γ, starting from the crystal as relaxed in r²SCAN+D4", "program": "our DFT code", "run_in": "r²SCAN+D4", "as_run": ["Our DFT code calculated the vibrations at Γ from displacements in r²SCAN+D4, for the relaxed crystal."], "in_general": "The harmonic frequencies at the zone centre of the primitive cell are calculated in the ground state's own method and magnetic order, for a metal or an insulator. They leave out the longitudinal shift, anharmonicity and the rest of the zone, so they can't show that a crystal is stable. Against 15 or more crystals' measurements, r²SCAN's and HSE06's highest frequency was typically 2 or 3% off, more if soft. Our DFT code gives the force constants, or VASP the forces on displaced atoms, from which our own scripts take them. The scripts impose the crystal's symmetry and the acoustic sum rule, and find the modes."}, "notes": ["Our DFT code calculated the vibrations at Γ from displacements in r²SCAN+D4, for the relaxed crystal."], "structure": {"cell": {"a": 5.431}, "sites": [["Ga", "4a", 0, 0, 0], ["P", "4c", 0.25, 0.25, 0.25]], "relaxed_in": "r²SCAN+D4", "starting_structure": "a measured one from the Crystallography Open Database"}, "values": {"lowest_optical_vibration_at_Γ_in_cm⁻¹": 365, "highest_vibration_at_Γ_without_the_longitudinal_shift_in_cm⁻¹": 365}, "notes_on_the_results": {"notes": ["Optical vibrations at Γ in cm⁻¹: 365 (×3). Its kinetic energy is 69% P and 31% Ga. In a polar crystal these are the transverse frequencies.", "Each element's frequency in cm⁻¹, if one of its atoms moved in every primitive cell, all in step, with the other atoms held, as a root mean square over sites and directions: Ga 202 and P 304. That leaves out the forces between an atom and its own copies, the nearest 3.8 Å away, so an atom that moved alone could be far faster. The root mean square of all the frequencies at Γ, with the three acoustic ones as zero, is 258 cm⁻¹."]}, "run_times": {"this_calculation": ["Our DFT code, r²SCAN+D4 finite-difference Γ-point phonons with their ground state (2 atoms, 7×7×7 k-mesh): 4 s on 4 vCPUs (Intel Xeon)."]}}